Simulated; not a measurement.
{"formula": "Y3Pd2Ga4", "space_group": "C2/m", "property": "Bader charges", "method": {"name": "r²SCAN, with Bader's analysis of the density", "program": "our DFT code", "known_error": "In our tests on over 100 crystals, our DFT code's and VASP's mean charges of an element differed by 0.01 e in the median, and by about 0.3 e at most, in perchlorates, where our DFT code's match a calculation with all the electrons."}, "notes": ["Sites are numbered by element in the order of the structure's list, and are given only where an element's atoms differ by 0.05 e or more.", "A Bader charge is not an oxidation state: in a salt it's usually smaller, and in an alloy it also counts how the atoms share the space.", "Our own script averages the atoms' charges, and gives any maximum of the density on a bond between two like atoms of a non-metal or metalloid to those atoms.", "Electrons between the atoms, as in an electride, count as an atom's unless the density has a maximum there."], "values": {"mean_charges_e": {"Y": 1.64, "Pd": -1.28, "Ga": -0.59}, "charges_of_unlike_sites_e": {"Y1": 1.6, "Y2": 1.65, "Ga1": -0.7, "Ga2": -0.47}, "mean_basin_volumes_Å3": {"Y": 16.9, "Pd": 24.4, "Ga": 21.0}}, "structure": {"cell": {"a": 10.522, "b": 4.257, "c": 8.416, "beta": 103.33}, "sites": [["Y", "2a", 0, 0, 0], ["Y", "4i", 0.3763, 0, 0.6254], ["Pd", "4i", 0.3071, 0, 0.2421], ["Ga", "4i", 0.081, 0, 0.6492], ["Ga", "4i", 0.2951, 0, 0.9321]], "relaxed_in": "r²SCAN", "starting_structure": "a calculated one from the Alexandria database"}, "ground_state": {"method": "r²SCAN", "program": "our DFT code", "energy_above_hull_meV_per_atom": 89, "magnetic_order": "none"}, "notes_on_the_results": {"notes": ["The remaining notes are on the crystal's structure and ground state.", "Another structure of this formula, one from Alexandria in space group C2/m too but with its atoms arranged differently, lies 88 meV per atom below the crystal."]}, "run_times": {"this_property": ["Our DFT code, r²SCAN single point with Bader charges (9 atoms, 480 k-points): 9 s on 16 vCPUs (AMD EPYC)."]}}